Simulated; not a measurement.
{"formula": "K2ZrF6", "space_group": "C2/c", "property": "band gap", "method": {"name": "HSE06, without phonons or spin–orbit coupling, but for the values that name the coupling", "program": "dft"}, "notes": ["Coordinates of k are in the reciprocal axes of the conventional cell."], "values": {"band_gap_eV": 8.0, "gap_type": "indirect", "valence_top_at": "zone-boundary point k = (0, 1, 0)", "conduction_bottom_at": "Γ", "least_direct_gap_eV": 8.03, "least_direct_gap_at": "zone-boundary point k = (0, 1, 0)", "band_gap_with_spin_orbit_eV": 8.0}, "structure": {"cell": {"a": 6.554, "b": 11.377, "c": 6.937, "beta": 90.96}, "sites": [["K", "8f", 0.0235, 0.157, 0.0031], ["Zr", "4e", 0, 0.4529, 0.25], ["F", "8f", 0.039, 0.4004, 0.9546], ["F", "8f", 0.1909, 0.307, 0.2796], ["F", "8f", 0.209, 0.015, 0.2851]], "relaxed_in": "r²SCAN", "starting_structure": "a measured one from the Crystallography Open Database"}, "ground_state": {"method": "r²SCAN", "program": "dft", "energy_above_hull_meV_per_atom": 0, "band_gap_eV": 6.41, "magnetic_order": "none"}, "notes_on_the_results": {"notes": ["Spin–orbit coupling doesn't change the gap in r²SCAN on this structure, and so is taken not to change HSE06's."], "on_the_method": {"known_error": "In our tests on 19 halides to which it gave over 6 eV, HSE06 was 2 eV narrower than the measured gap on average."}}, "run_times": {"this_property": ["HSE06 single point with band energies (18 atoms, 3×3×3 k-mesh, bands at 5 k-points): 24 s on 16 vCPUs (AMD EPYC).", "r²SCAN+SOC single point with band energies (18 atoms, 36 k-points, with a search for the band edges over many further k-points): 19 s on 16 vCPUs (AMD EPYC).", "Together these used 11 vCPU-minutes.", "Of these, the runs added for a study of the band edges with spin–orbit coupling (methods run: r²SCAN+SOC) used 5.1 vCPU-minutes.", "A calculation may also rest on runs that weren't added for it."]}}